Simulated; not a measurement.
{"formula": "VFeIr6", "space_group": "P4/mmm", "property": "orbital make-up of the electronic states", "method": {"name": "r²SCAN, with Löwdin's projections of the states", "program": "our DFT code", "known_error": "In our tests on 61 crystals, our DFT code and VASP agreed within 0.05 eV on a centre and 1 point on a share nine times in ten, but another choice of orbitals often changes a share by 10 to 60% of itself, and typically moves a centre by 0.1 eV, or by 0.3 for an early metal's d and 0.7 for a metal's p."}, "notes": ["Our DFT code projects the states on free atoms' orbitals, made orthogonal by Löwdin's method, and our own script averages over energy, so counts and shares are approximate.", "A shell's centre is the mean energy of the middle 80% of its filled states, over all its element's atoms, and its marks are the means around their 10% and 90% points. Its count includes its share of the bonds, so a formally empty shell has one too.", "Energies are from the Fermi level, and states are counted down to −12 eV, or −17 for V 3d. A shell may have gaps between its marks, so its centre is a mean and needn't be a level. Weight in a distant band can pull a mark far out, and the centre too.", "Densities of states are of both spins, and are converged to about 5%, except beside narrow peaks and in dips. Those at the Fermi level are averaged over about 0.1 eV, so beside a steep edge they take in its tail.", "The rest of the states lies in shells that aren't named, such as most elements' outer s, or in no orbital, as between the atoms. Most metals' empty p shells aren't projected on, so their neighbours' counts and shares take in part of that weight.", "These states are calculated without spin–orbit coupling, which would split Ir 5d.", "The remaining notes are on the crystal's structure and ground state.", "r²SCAN puts the magnetic metals Cr, Fe and Co too low in energy beside many of their compounds, so one that has been made can seem unstable, most of all where that element is among its competing phases.", "r²SCAN can give a metal moments that are too large, or that the real one lacks, and can choose the wrong order."], "structure": {"cell": {"a": 3.806, "c": 7.628}, "sites": [["V", "1a", 0, 0, 0], ["Fe", "1b", 0, 0, 0.5], ["Ir", "1c", 0.5, 0.5, 0], ["Ir", "1d", 0.5, 0.5, 0.5], ["Ir", "4i", 0, 0.5, 0.2463]], "relaxed_in": "r²SCAN", "starting_structure": "a calculated one from the Alexandria database"}, "values": {"filled_shells": {"V 3d": {"electrons_per_atom": 3.8, "centre_eV": -2.64, "lower_mark_eV": -6.0, "upper_mark_eV": -0.6}, "Fe 3d": {"electrons_per_atom": 6.4, "centre_eV": -3.66, "lower_mark_eV": -5.9, "upper_mark_eV": -1.1}, "Ir 5d": {"electrons_per_atom": 7.9, "centre_eV": -3.61, "lower_mark_eV": -6.4, "upper_mark_eV": -0.9}}, "states_at_the_fermi_level_per_eV_per_atom": 0.86, "mean_states_per_eV_per_atom_in_ranges_from_the_fermi_level": {"−1.5 to 0 eV": 1.03, "−0.3 to 0 eV": 0.82, "0 to 0.3 eV": 0.71, "0 to 1.5 eV": 0.92}, "shares_at_the_fermi_level_percent": {"Ir 5d": 67, "V 3d": 12, "Fe 3d": 10, "the rest": 11}, "states_at_the_fermi_level_per_eV_per_atom_of_its_element": {"V 3d": 0.84, "Fe 3d": 0.67, "Ir 5d": 0.77}}, "ground_state": {"method": "r²SCAN", "program": "our DFT code", "energy_above_hull_meV_per_atom": 10, "magnetic_order": "antiferromagnetic"}, "notes_on_the_results": {"notes": ["Within 1.5 eV of the Fermi level the density of states, per eV and atom and averaged over about 0.1 eV, is highest (1.52) at the upper end of that range. Within 1.5 eV of the Fermi level it is lowest (0.43) at +0.40 eV."]}, "run_times": {"this_property": ["Our DFT code, r²SCAN single point with density of states (16 atoms, 225 k-points, 1,700-point k-mesh for the density of states, spin-polarised): 75 s on 16 vCPUs (AMD EPYC)."]}}